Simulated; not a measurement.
{"formula": "Mg2V2O7", "space_group": "C2/m", "property": "effective masses", "method": {"name": "r²SCAN without spin–orbit coupling or phonons, as the bare bands' conductivity masses, averaged over each edge's carriers at 300 K", "program": "The DFT code and BoltzTraP2 26.3.1"}, "notes": ["A carrier's mass is the harmonic mean over directions.", "The distance to the next band is the least at one k-point, among the states within 0.1 eV of the edge.", "Coordinates of k are in the reciprocal axes of the conventional cell.", "The remaining notes are on the crystal's structure and ground state.", "In our tests on thirteen oxides of pentavalent V, the gap in r²SCAN was from 13% narrower than the measured one to 30% wider, and more often wider."], "caution": "Some of these results are doubtful; see the notes after them.", "values": {"electron_mass_mₑ": 3.1, "electron_masses_by_direction_mₑ": {"at 8° from a": 1.2, "at 8° from the normal to the ab plane": 8.0, "along b": 30}, "electron_density_of_states_mass_mₑ": 8.9, "effective_density_of_conduction_states_at_300_K_per_cm3": 6.7e+20, "conduction_bottom_at": "zone-boundary point k = (0.5, 0.5, 0)", "distance_to_the_next_conduction_band_eV": 0.02, "hole_mass_mₑ": 2.8, "hole_masses_by_direction_mₑ": {"at 13° from a": 1.5, "at 13° from the normal to the ab plane": 3.9, "along b": 7.1}, "hole_density_of_states_mass_mₑ": 3.5, "effective_density_of_valence_states_at_300_K_per_cm3": 1.6e+20, "valence_top_at": "Γ", "distance_to_the_next_valence_band_eV": 0.11}, "structure": {"cell": {"a": 6.379, "b": 8.611, "c": 4.94, "beta": 102.49}, "sites": [["Mg", "4g", 0, 0.315, 0], ["V", "4i", 0.2449, 0, 0.3963], ["O", "2c", 0, 0, 0.5], ["O", "4i", 0.4184, 0, 0.7222], ["O", "8j", 0.2302, 0.165, 0.2063]], "relaxed_in": "r²SCAN", "starting_structure": "a calculated one from the Alexandria database"}, "ground_state": {"method": "r²SCAN", "program": "dft", "energy_above_hull_meV_per_atom": 14, "magnetic_order": "none"}, "notes_on_the_results": {"notes": ["The remaining notes are on the crystal's structure and ground state.", "The crystal lies 14 meV per atom above another structure of this formula, a measured one (COD 9009746) in space group P2_1/c."], "on_the_method": {"known_error": "We have no test on bands as narrow as its electrons', whose masses depend strongly on the functional, and whose real carriers often hop as small polarons, while in our tests the holes' masses of nine semiconductors were 13% off HSE06's."}}, "run_times": {"this_property": ["r²SCAN single point with band energies (11 atoms, 80 k-points, bands at 125 k-points): 13 s on 4 vCPUs (AMD EPYC).", "r²SCAN single point with band energies, 4 runs (11 atoms, 80 k-points): from 8 s to 11 s (both of those: bands at 320 k-points) on 16 vCPUs (AMD EPYC), summing to 40 s.", "BoltzTraP2, band interpolation and Boltzmann transport (11 atoms, 5 bands, 645 irreducible k-points): 11 s on 4 vCPUs (AMD EPYC).", "Together these used 12 vCPU-minutes."]}}